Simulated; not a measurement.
{"formula": "K2NaScBi2", "space_group": "Ibam", "property": "orbital make-up of the electronic states", "method": {"name": "r²SCAN+rVV10, with Löwdin's projections of the states", "program": "our DFT code", "known_error": "In our tests on 61 crystals, our DFT code and VASP agreed within 0.05 eV on a centre and 1 point on a share nine times in ten, but another choice of orbitals often changes a share by 10 to 60% of itself, and typically moves a centre by 0.1 eV, or by 0.3 for an early metal's d and 0.7 for a metal's p."}, "notes": ["Our DFT code projects the states on free atoms' orbitals, made orthogonal by Löwdin's method, and our own script averages over energy, so counts and shares are approximate.", "A shell's centre is the mean energy of the middle 80% of its filled states, over all its element's atoms, and its marks are the means around their 10% and 90% points. Its count includes its share of the bonds, so a formally empty shell has one too.", "Energies are from the valence-band top, and states are counted down to −17 eV. A shell may have gaps between its marks, so its centre is a mean and needn't be a level. Weight in a distant band can pull a mark far out, and the centre too.", "The shares of the highest filled and the lowest empty state are means over any states that are degenerate with them. Those within 0.3 eV can differ, since a flatter band nearby can outweigh that state.", "The rest of the states lies in shells that aren't named, such as most elements' outer s, or in no orbital, as between the atoms. Most metals' empty p shells aren't projected on, so their neighbours' counts and shares take in part of that weight.", "The d shell of Sc is wide enough to take in part of the neighbours' states, so its weight in the filled states can be too high.", "These states are calculated without spin–orbit coupling, which would split Bi 6p.", "The remaining notes are on the crystal's structure and ground state.", "With spin–orbit coupling a gap in r²SCAN+rVV10 is usually too narrow, so it needn't be nearer the real one than the gap without."], "caution": "The crystal's structure or ground state is in some doubt; see the notes after the results.", "structure": {"cell": {"a": 7.284, "b": 16.304, "c": 7.218}, "sites": [["K", "8j", 0.2231, 0.1757, 0], ["Na", "4a", 0, 0, 0.25], ["Sc", "4b", 0.5, 0, 0.25], ["Bi", "8j", 0.2183, 0.3968, 0]], "relaxed_in": "r²SCAN+rVV10", "starting_structure": "a calculated one from the Alexandria database"}, "values": {"filled_shells": {"K 3p": {"electrons_per_atom": 6.0, "centre_eV": -14.78, "lower_mark_eV": -14.8, "upper_mark_eV": -14.7}, "Sc 3d": {"electrons_per_atom": 1.6, "centre_eV": -1.12, "lower_mark_eV": null, "upper_mark_eV": -0.6}, "Bi 6s": {"electrons_per_atom": 1.8, "centre_eV": -9.83, "lower_mark_eV": -10.1, "upper_mark_eV": -9.5}, "Bi 6p": {"electrons_per_atom": 4.4, "centre_eV": -1.22, "lower_mark_eV": -2.3, "upper_mark_eV": -0.5}}, "shares_within_0.3_eV_of_the_valence_band_top_percent": {"Bi 6p": 90, "Sc 3d": 4, "the rest": 5}, "shares_within_0.3_eV_of_the_conduction_band_bottom_percent": {"Sc 3d": 82, "Bi 6p": 4, "Bi 6s": 1, "the rest": 14}, "shares_of_the_highest_filled_state_percent": {"Bi 6p": 95, "Sc 3d": 1, "the rest": 4}, "shares_of_the_lowest_empty_state_percent": {"Sc 3d": 69, "the rest": 30}}, "ground_state": {"method": "r²SCAN+rVV10", "program": "our DFT code", "energy_above_hull_meV_per_atom": 0, "magnetic_order": "none"}, "notes_on_the_results": {"notes": ["Part of Sc 3d lies far down, among the s bands, which pull its lower mark down to −4.4 eV, so that isn't given as a value.", "The highest energy at which K 3p holds most of the states is −14.73 eV, and the next band begins 4.50 eV above that.", "The remaining notes are on the crystal's structure and ground state.", "Spin–orbit coupling narrows the gap in r²SCAN+rVV10 little, if at all. In our tests on such compounds of Pb, Bi or Po, that gap was typically 20 to 30% narrower than HSE06's, which may itself be too wide."]}, "run_times": {"this_property": ["Our DFT code, r²SCAN+rVV10 single point with density of states (12 atoms, 4×4×4 k-mesh, 9×9×9 k-mesh for the density of states): 47 s on 16 vCPUs (Intel Xeon)."]}}